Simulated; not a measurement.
{"formula": "CrSi", "space_group": "P2_13", "property": "dilute substitutional solute", "of": {"solute": "La"}, "method": {"name": "r²SCAN supercell, relaxed in a fixed cell and corrected for its strain", "program": "dft", "known_error": "In pure non-magnetic metals, plain r²SCAN missed 22 measured heats of solution by 0.13 eV on average and up to 0.5, 32 changes of volume by 0.6 Å³ and up to 3.8, with transition metals' the worst, and 18 bindings with a vacancy by 0.07 eV and up to 0.2, and all three heats at saturation were 0.3 to 0.7 eV too high; no compound was checked; no magnet was checked in this functional."}, "notes": ["One atom of La took the place of one of Cr or Si in a ferrimagnetic supercell of 72 atoms that repeats every 10.4 Å, and the atoms were relaxed in the fixed cell. Each of four unlike sites was calculated.", "The remaining notes are on the crystal's structure and ground state.", "r²SCAN puts the magnetic metals Cr, Fe and Co too low in energy beside many of their compounds, so one that has been made can seem unstable, most of all where that element is among its competing phases.", "r²SCAN can give a metal moments that are too large, or that the real one lacks, and can choose the wrong order."], "caution": "The crystal's structure or ground state is in some doubt; see the notes after the results.", "structure": {"cell": {"a": 4.621}, "sites": [["Cr", "4a", 0.1114, 0.1114, 0.1114], ["Si", "4a", 0.4039, 0.4039, 0.4039]], "relaxed_in": "r²SCAN", "starting_structure": "a measured one from the Crystallography Open Database"}, "values": {"heat_of_solution_from_its_element_eV": null, "heat_of_solution_at_saturation_eV": null, "change_of_volume_Å3_per_solute_atom": null}, "ground_state": {"method": "r²SCAN", "program": "dft", "energy_above_hull_meV_per_atom": 70, "magnetic_order": "ferrimagnetic", "kind_of_order_is_decided_in_this_method": false}, "notes_on_the_results": {"notes": ["With the La on Cr, a check fails. The crystal itself has a lower form, into which the defect lets it relax. With the atom put back, the supercell of 72 atoms relaxes to 8 meV per atom under the crystal, or 0.55 eV in all. There Si has moved furthest, by 0.06 Å, and to within 0.1 Å the space group is P3. In a metal, so small a gain may come from the sampling of k-points. With the La on Si, a check fails. The crystal itself has a lower form, into which the defect lets it relax. With the atom put back, the supercell of 72 atoms relaxes to 3 meV per atom under the crystal, or 0.21 eV in all. There Si has moved furthest, by 0.06 Å, and to within 0.1 Å the space group is R3. In a metal, so small a gain may come from the sampling of k-points. It changes the moments of atoms over 5.1 Å away by up to 3.1 μB, so the supercell has left the crystal's magnetic state. So the numbers below are only as calculated, and none counts as a value.", "Its heat of solution on Cr is 2.90 eV, counted from double hcp La (space group P6_3/mmc). By these energies the host lies above a mixture of other phases, and so can't grow in equilibrium. The conditions that those would set stand in for its growth, with a chemical potential, counted from the element at 0 K, of −0.15 eV for Cr. The heat would be 3.03 eV on Cr, 3.10 eV on Si and 3.72 eV on Si. At saturation the heat on Cr is 4.59 eV, with chemical potentials, counted from the elements at 0 K, of −1.70 eV for La and −0.15 eV for Cr, in equilibrium with solid Cr₅Si₃ (structure by analogy), solid CrSi₂ from the Materials Project and solid LaCr₂Si₂ (structure by analogy). That heat depends on how stable solid Cr₅Si₃ and solid LaCr₂Si₂ really are, for which only a predicted structure was used. The higher the heat at saturation, the less dissolves. The host lies 70 meV per atom above its competing phases of other formulas, and is taken as level with them for the chemical potentials, which is a convention: setting them by the host and some of those phases could move a heat by many times that much.", "With the La on Cr, relaxing moves the nearest atoms: 7 Si by between 0.05 Å inwards and 0.74 Å outwards. The La ends 0.57 Å off the site, and as nearest neighbours has 6 Cr at 2.74 to 3.23 Å and 7 Si at 2.79 to 2.85 Å. By the cell's stress and the host's bulk modulus, each atom of La would swell the crystal by 24.8 Å³, or 201% of a mean atom's volume. For the fixed cell's strain, 0.23 eV has been taken off its energy there. For a large misfit, larger cells changed the heats by up to 0.2 eV in our three tests, and may change them by more. One Cr lies 6.2 Å away, about as far as the supercell reaches, yet its bond to one Cr, which is 4.6 Å from the defect, goes from 2.84 to 2.70 Å. So the distortion may be that of the defect and its copies together, and a lone one's may differ. The La has next to no moment. It changes the crystal's net moment by +3.64 μB.", "On Si the La would change the volume by +21.8 Å³, has a moment of 0.19 μB along the host's, and has 7 Cr at 2.60 to 2.66 Å and 6 Si at 2.95 to 2.98 Å.", "No site between the atoms was calculated. Each cell was relaxed again after the La had been pushed 0.3 Å off its place, so that no symmetry could hold it. That gained no more than 0.02 eV. A lower form may still have been missed. Zero-point motion and the entropy of vibrations are left out.", "The remaining notes are on the crystal's structure and ground state.", "The magnetic order is undecided, since the lowest states are too close to rank with confidence.", "In its magnetic order, a distortion strains the crystal by up to 0.7% and shifts atoms by up to 0.05 Å, which is averaged out in the structure that is given."]}, "run_times": {"this_property": ["Choice of a supercell: 2 s on 16 vCPUs (AMD EPYC).", "r²SCAN single point (8 atoms, 1,458 k-points, spin-polarised): 24 s on 16 vCPUs (Intel Xeon).", "r²SCAN single point, 8 runs (spin-polarised): from 19 s (8 atoms, 1,458 k-points) to 11 min (72 atoms, 162 k-points) on 16 vCPUs (AMD EPYC), summing to 45 min.", "r²SCAN relaxation in a fixed cell, 12 runs (72 atoms, 3×3×3 k-mesh, spin-polarised): from 99 s (6 steps) to 12 min (11 steps) on 16 vCPUs (AMD EPYC), summing to 59 min.", "Together these used 28 vCPU-hours.", "Its runs, timed or not, include those on the perfect crystal, but not any shared ones behind its elements' energies and its competing phases."]}}